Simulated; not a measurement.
{"formula": "KMgF3", "space_group": "Pm-3m", "property": "the electronic and static permittivities, Born charges and optical vibrations at Γ", "method": {"name": "the dielectric response, starting from the crystal as relaxed in HSE06", "program": "our DFT code", "run_in": "HSE06", "as_run": ["Our DFT code calculated the response to a field and the vibrations at Γ by perturbation theory in HSE06, for the relaxed crystal."], "by_quantity": ["birefringence: HSE06, of the electrons alone, at long wavelengths; in size", "refractive index: HSE06, of the electrons alone, at long wavelengths"], "in_general": "Perturbation theory gives the electronic permittivity and, except in most magnets, the Born charges. Where it can't take the ground state's functional, another stands in. Harmonic vibrations give the ions' part. Against measurements, r²SCAN's electronic permittivity was typically 5% off (HSE06's 2%), at worst 31% high or 66% low, and the top frequency 3%. Across 120 crystals, r²SCAN's static permittivity was typically 4% off below 20, and 21% above. Our DFT code gives the electrons' response and force constants. A repeat uses VASP. Our own scripts take slopes where runs give only forces or Berry phases, impose symmetry and sum rules, find the modes, and apply Gonze and Lee's formulas."}, "notes": ["Our DFT code calculated the response to a field and the vibrations at Γ by perturbation theory in HSE06, for the relaxed crystal."], "values": {"electronic_permittivity": 1.98, "static_permittivity": 6.6, "refractive_index": 1.407, "birefringence": 0, "lowest_optical_vibration_at_Γ_in_cm⁻¹": 149, "highest_vibration_at_Γ_without_the_longitudinal_shift_in_cm⁻¹": 443, "highest_vibration_at_Γ_with_the_longitudinal_shift_in_cm⁻¹": 545}, "structure": {"cell": {"a": 4.005}, "sites": [["K", "1a", 0, 0, 0], ["Mg", "1b", 0.5, 0.5, 0.5], ["F", "3c", 0, 0.5, 0.5]], "relaxed_in": "HSE06", "starting_structure": "a measured one from the Crystallography Open Database"}, "notes_on_the_results": {"notes": ["Electronic permittivity ε∞, with the ions held: 1.98. Well below the gap and above the vibrations, the mean gives a refractive index of 1.407.", "Born charges in e, as means over directions: K +1.18, Mg +2.03, F −1.07 (principal values −1.28, −0.96 and −0.96).", "Static permittivity, with the ions free and the cell held: 6.64. Of the 4.66 that the ions add to the mean, 2.69 comes from the vibration at 149 cm⁻¹ (kinetic energy 67% K and 28% F), 1.35 from that at 294 cm⁻¹ (52% F and 47% Mg) and 0.62 from that at 443 cm⁻¹ (73% F and 27% Mg). The polar vibrations' mean frequency, weighted by what each adds and taken over inverse squares, is 182 cm⁻¹.", "Optical vibrations at Γ, without the longitudinal shift, in cm⁻¹: 149* (×3), 191 (×3), 294* (×3), 443* (×3). Those marked * are infrared-active. The lowest one's kinetic energy is 67% K and 28% F, and the highest one's 73% F and 27% Mg. With the field that a long polar wave brings, the highest frequency in any direction is 545 cm⁻¹, and that vibration's kinetic energy is 50% F and 48% Mg."]}, "run_times": {"this_calculation": ["Our DFT code, HSE06 DFPT Γ-point phonons with their ground state (5 atoms, 128 k-points): 54 s on 16 vCPUs (Intel Xeon).", "Our DFT code, HSE06 single point (5 atoms, 54 k-points): 4 s on 16 vCPUs (AMD EPYC).", "Our DFT code, HSE06 DFPT permittivity and Born charges with their ground state (5 atoms, 54 k-points): 11 s on 16 vCPUs (Intel Xeon).", "Together these used 18 vCPU-minutes."]}}